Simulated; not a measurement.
{"material": "amorphous Zr₀.₆Al₀.₄O₁.₈ on Si", "family": "amorphous insulators on silicon, germanium and other cubic channels", "design": {"channel": "Si", "host": "Zr", "guest": "Al", "share": 0.4, "nitrogen": 0}, "what": "one cell of amorphous Zr₀.₆Al₀.₄O₁.₈", "formula": "Al16Zr24O72", "method": "Quenched from the melt with the learned potential PET-MAD, which also gave the vibrations, and relaxed with its cell in r²SCAN (our DFT code). The gap with vibrations is from one snapshot, so its difference from the gap at rest is noisy. A gap is at Γ. It passes over one filled level for every 20 anions, and up to as many empty ones that are spread over fewer than ten atoms. The optical permittivity is from r²SCAN in VASP.", "check_against_measurements": {"summary": "This method failed its check, against internal photoemission from one group on 12 channels and photoemission from seven groups on silicon. Between channels, a change in the insulator's conduction edge over the channel's valence edge was 0.68 eV off (root mean square), where 0.5 was allowed and predicting no change gives 0.70. A change of insulator was 0.69 eV off for electrons, against 0.64, and 0.87 for holes, against 0.92. Without silica, both were about twice as far off as predicting no change. Against internal photoemission, the conduction edges of insulators other than silica lay 0.5 eV too low on silicon, on average, and 0.5 eV too high on germanium. Barriers for holes were 0.7 eV too high on average, and Al₂O₃'s and HfO₂'s on silicon 0.9 to 2.3 eV too high. Nine of the alloy channels weren't compared, SiGe among them. The channel's gap, which the barrier for electrons subtracts, is unchecked, as are the density, the permittivity and the bonds.", "properties": {}}, "caveats": ["By our own rule, a cell is partly crystallised if its cations' strongest Bragg peak is over half a perfect crystal's. Glassy ones have 0.15 to 0.4 of it, and some lie between.", "The hybrid's gaps of these glasses can miss those of real films by about 2 eV either way. Silica's is 9.9 eV against a measured 8.9 (Afanas'ev and Stesmans, 2000)."], "quench_ps": 13.8, "partly_crystallised": false, "density_g_cm3": 4.664, "optical_permittivity_zz": 3.944, "gap_ev": {"r2scan": 4.304, "hse06": 5.426, "dielectric_dependent_pbe0": 6.232, "dielectric_dependent_pbe0_with_vibrations": 6.139}, "cations": {"Al": {"anions_around": 4.375, "median_bond_angstrom": 1.789}, "Zr": {"anions_around": 6.667, "median_bond_angstrom": 2.155}}, "largest_force_left_ev_angstrom": 0.042, "structure_from_learned_potential": {"lattice_angstrom": [[11.101, 0.0, 0.0], [0.0, 11.101, 0.0], [0.0, 0.0, 11.101]], "sites_fractional": [["Al", 0.3624, 0.6385, 0.9469], ["O", 0.9676, 0.6085, 0.6485], ["Zr", 0.9313, 0.8371, 0.0248], ["O", 0.1894, 0.087, 0.3122], ["Zr", 0.4544, 0.4043, 0.7552], ["Al", 0.6417, 0.0901, 0.3725], ["Al", 0.6036, 0.3606, 0.9897], ["O", 0.6898, 0.2324, 0.3239], ["O", 0.8557, 0.2419, 0.5981], ["O", 0.7328, 0.6004, 0.7599], ["O", 0.8685, 0.2075, 0.8806], ["Zr", 0.3628, 0.5796, 0.5352], ["Zr", 0.4605, 0.0664, 0.9789], ["O", 0.2129, 0.5941, 0.9093], ["O", 0.3633, 0.627, 0.1049], ["O", 0.7835, 0.875, 0.1581], ["O", 0.8268, 0.9711, 0.9323], ["Zr", 0.8297, 0.3124, 0.2079], ["O", 0.1738, 0.5955, 0.5433], ["Al", 0.0218, 0.662, 0.5086], ["O", 0.547, 0.9822, 0.8197], ["O", 0.2263, 0.3289, 0.2505], ["Al", 0.8863, 0.6196, 0.7833], ["Zr", 0.4929, 0.5873, 0.2673], ["O", 0.6759, 0.5099, 0.9779], ["O", 0.9898, 0.966, 0.1669], ["O", 0.3019, 0.4833, 0.6974], ["O", 0.0139, 0.0737, 0.7169], ["O", 0.6186, 0.212, 0.9221], ["O", 0.8587, 0.3572, 0.3946], ["Zr", 0.563, 0.1311, 0.6866], ["Zr", 0.0465, 0.5464, 0.0354], ["O", 0.5861, 0.7719, 0.7308], ["O", 0.6269, 0.1492, 0.5191], ["O", 0.6063, 0.3206, 0.6722], ["Zr", 0.6932, 0.3361, 0.5007], ["Al", 0.0797, 0.0958, 0.198], ["O", 0.583, 0.429, 0.3784], ["Zr", 0.4983, 0.8507, 0.4484], ["O", 0.3378, 0.9316, 0.3943], ["O", 0.1606, 0.3967, 0.006], ["O", 0.1363, 0.7354, 0.7556], ["Zr", 0.9717, 0.214, 0.4556], ["Al", 0.3474, 0.8952, 0.2372], ["O", 0.4502, 0.3788, 0.9408], ["O", 0.6751, 0.8227, 0.5039], ["Al", 0.8734, 0.1525, 0.7301], ["Zr", 0.4091, 0.875, 0.7361], ["Zr", 0.315, 0.3495, 0.087], ["Zr", 0.0247, 0.8894, 0.7263], ["O", 0.1345, 0.5555, 0.1981], ["Al", 0.5553, 0.3169, 0.2658], ["O", 0.3819, 0.7613, 0.5888], ["O", 0.8092, 0.1448, 0.1151], ["Zr", 0.6022, 0.8543, 0.1334], ["Zr", 0.2975, 0.2276, 0.3915], ["Al", 0.844, 0.0176, 0.207], ["O", 0.8483, 0.8855, 0.6529], ["Zr", 0.227, 0.1292, 0.7285], ["O", 0.8809, 0.6524, 0.0554], ["O", 0.8914, 0.7702, 0.8407], ["O", 0.5234, 0.6556, 0.4424], ["O", 0.113, 0.3147, 0.4594], ["O", 0.0776, 0.9066, 0.9019], ["O", 0.3966, 0.2273, 0.7228], ["O", 0.5169, 0.5321, 0.6297], ["O", 0.09, 0.7304, 0.0367], ["O", 0.4611, 0.2015, 0.3288], ["O", 0.754, 0.5192, 0.5167], ["O", 0.8743, 0.7064, 0.4269], ["O", 0.1363, 0.2651, 0.8009], ["O", 0.7918, 0.0184, 0.3599], ["O", 0.4758, 0.9832, 0.5985], ["O", 0.2412, 0.1306, 0.5418], ["Zr", 0.1367, 0.5575, 0.7359], ["O", 0.3099, 0.6062, 0.3405], ["O", 0.9648, 0.1885, 0.2704], ["Zr", 0.8586, 0.881, 0.4726], ["Zr", 0.6505, 0.6505, 0.5901], ["O", 0.2074, 0.9434, 0.6622], ["O", 0.6258, 0.0158, 0.0422], ["O", 1.0, 0.03, 0.4664], ["O", 0.0498, 0.8212, 0.5249], ["O", 0.1097, 0.1556, 0.0573], ["O", 0.3357, 0.7895, 0.8954], ["O", 0.4633, 0.7811, 0.2639], ["O", 0.3307, 0.0298, 0.8419], ["O", 0.4198, 0.9387, 0.1023], ["O", 0.571, 0.964, 0.3134], ["O", 0.2128, 0.8215, 0.2237], ["Al", 0.1751, 0.7765, 0.9083], ["Zr", 0.1762, 0.9656, 0.4759], ["O", 0.6307, 0.661, 0.172], ["O", 0.6482, 0.7749, 0.9581], ["O", 0.9898, 0.5193, 0.8544], ["O", 0.3277, 0.4058, 0.4587], ["Al", 0.6257, 0.6366, 0.8769], ["O", 0.3745, 0.1882, 0.0736], ["Al", 0.2418, 0.6725, 0.2022], ["Al", 0.7486, 0.1165, 0.9691], ["Zr", 0.1701, 0.4674, 0.3658], ["Al", 0.8514, 0.5368, 0.387], ["O", 0.6539, 0.3347, 0.1355], ["O", 0.0088, 0.5401, 0.4029], ["O", 0.8037, 0.5062, 0.2376], ["O", 0.9364, 0.3858, 0.0722], ["Al", 0.7508, 0.5787, 0.1068], ["O", 0.4493, 0.4215, 0.1922], ["O", 0.4781, 0.5864, 0.8574], ["Zr", 0.0332, 0.2669, 0.9516], ["Zr", 0.7201, 0.891, 0.804], ["O", 0.7341, 0.0711, 0.7372]]}, "structure_after_r2scan": {"lattice_angstrom": [[11.033, 0.005, 0.214], [0.005, 10.932, -0.22], [0.214, -0.22, 11.147]], "sites_fractional": [["Al", 0.3651, 0.6505, 0.9518], ["O", 0.9698, 0.5813, 0.6582], ["Zr", 0.9262, 0.8386, 0.0234], ["O", 0.2132, 0.0752, 0.2547], ["Zr", 0.4618, 0.4124, 0.7564], ["Al", 0.6551, 0.087, 0.3768], ["Al", 0.6056, 0.3559, 0.9911], ["O", 0.6861, 0.2318, 0.3241], ["O", 0.8541, 0.2317, 0.5929], ["O", 0.7315, 0.6111, 0.7628], ["O", 0.8602, 0.2151, 0.8781], ["Zr", 0.3701, 0.5723, 0.5344], ["Zr", 0.4469, 0.0526, 0.9799], ["O", 0.2163, 0.5995, 0.9138], ["O", 0.367, 0.6402, 0.1079], ["O", 0.7843, 0.8861, 0.1576], ["O", 0.8227, 0.9718, 0.9225], ["Zr", 0.8326, 0.31, 0.2074], ["O", 0.1739, 0.5783, 0.5461], ["Al", 0.0216, 0.6448, 0.5238], ["O", 0.5385, 0.9792, 0.8195], ["O", 0.2301, 0.3252, 0.2458], ["Al", 0.8864, 0.6073, 0.7929], ["Zr", 0.506, 0.5897, 0.2712], ["O", 0.6854, 0.5053, 0.9811], ["O", 0.9982, 0.966, 0.1502], ["O", 0.3107, 0.4889, 0.6974], ["O", 0.008, 0.0712, 0.7154], ["O", 0.6155, 0.2057, 0.9211], ["O", 0.8602, 0.3485, 0.3921], ["Zr", 0.5581, 0.1304, 0.6925], ["Zr", 0.0589, 0.5582, 0.0481], ["O", 0.5746, 0.7803, 0.7052], ["O", 0.6179, 0.1482, 0.5199], ["O", 0.6112, 0.3201, 0.6805], ["Zr", 0.686, 0.3346, 0.5021], ["Al", 0.0882, 0.0994, 0.1648], ["O", 0.5776, 0.4314, 0.3804], ["Zr", 0.4968, 0.8574, 0.444], ["O", 0.351, 0.9731, 0.3975], ["O", 0.1645, 0.4019, 0.0061], ["O", 0.1361, 0.7264, 0.7569], ["Zr", 0.9691, 0.1961, 0.4488], ["Al", 0.3126, 0.942, 0.2453], ["O", 0.4566, 0.3849, 0.9414], ["O", 0.6765, 0.8454, 0.4934], ["Al", 0.8661, 0.1512, 0.7281], ["Zr", 0.3955, 0.8769, 0.7274], ["Zr", 0.3183, 0.3595, 0.0835], ["Zr", 0.0199, 0.8841, 0.7357], ["O", 0.1492, 0.5647, 0.2057], ["Al", 0.5551, 0.3173, 0.2636], ["O", 0.3614, 0.769, 0.5661], ["O", 0.8079, 0.1415, 0.1149], ["Zr", 0.5972, 0.8612, 0.1444], ["Zr", 0.2952, 0.214, 0.3823], ["Al", 0.8582, 0.0257, 0.2105], ["O", 0.8431, 0.8695, 0.659], ["Zr", 0.2229, 0.1391, 0.7183], ["O", 0.8863, 0.6533, 0.0645], ["O", 0.899, 0.7614, 0.8457], ["O", 0.5378, 0.662, 0.4457], ["O", 0.1065, 0.3036, 0.4425], ["O", 0.077, 0.9085, 0.9026], ["O", 0.3915, 0.237, 0.7164], ["O", 0.5244, 0.5336, 0.6246], ["O", 0.0939, 0.7436, 0.0454], ["O", 0.4561, 0.2014, 0.3107], ["O", 0.7554, 0.5041, 0.529], ["O", 0.8536, 0.6914, 0.4583], ["O", 0.1291, 0.2914, 0.779], ["O", 0.8085, 0.0282, 0.3685], ["O", 0.4659, 0.9886, 0.6023], ["O", 0.2223, 0.1242, 0.5349], ["Zr", 0.1386, 0.5409, 0.7406], ["O", 0.323, 0.5975, 0.3482], ["O", 0.9701, 0.1761, 0.2592], ["Zr", 0.8606, 0.8768, 0.4799], ["Zr", 0.663, 0.6622, 0.583], ["O", 0.2048, 0.9392, 0.665], ["O", 0.6149, 0.0145, 0.0424], ["O", 0.0164, 0.0104, 0.4536], ["O", 0.0455, 0.8049, 0.5356], ["O", 0.0961, 0.1628, 0.0254], ["O", 0.335, 0.799, 0.8956], ["O", 0.4588, 0.7809, 0.2737], ["O", 0.3243, 0.0396, 0.8323], ["O", 0.4042, 0.9357, 0.1123], ["O", 0.5837, 0.9657, 0.3076], ["O", 0.2092, 0.8243, 0.2873], ["Al", 0.1737, 0.7758, 0.9076], ["Zr", 0.1834, 0.9363, 0.4826], ["O", 0.6374, 0.6677, 0.1683], ["O", 0.645, 0.7773, 0.9538], ["O", 0.9903, 0.5105, 0.8678], ["O", 0.3255, 0.3924, 0.458], ["Al", 0.632, 0.6278, 0.8911], ["O", 0.3642, 0.1917, 0.058], ["Al", 0.2596, 0.6827, 0.2273], ["Al", 0.7428, 0.1142, 0.9727], ["Zr", 0.1744, 0.4625, 0.3669], ["Al", 0.8506, 0.5246, 0.3961], ["O", 0.6596, 0.3324, 0.1337], ["O", 0.0084, 0.5394, 0.4006], ["O", 0.7968, 0.5071, 0.2487], ["O", 0.9377, 0.394, 0.08], ["Al", 0.7592, 0.5733, 0.1137], ["O", 0.4568, 0.4264, 0.1883], ["O", 0.4834, 0.5921, 0.8607], ["Zr", 0.0246, 0.2873, 0.9354], ["Zr", 0.7083, 0.8865, 0.8054], ["O", 0.7289, 0.0658, 0.73]]}, "run_times": ["r²SCAN and HSE06 on the channel's crystal in our DFT code (8 atoms): 26 s on 16 vCPUs (Intel Xeon).", "melt, quench and vibrations of the glass with PET-MAD, 6 runs (112 atoms): 2,454 to 3,212 s each on 4 vCPUs (AMD EPYC).", "r²SCAN relaxation of the glass in our DFT code, 6 runs (112 atoms): 98 to 473 s each on 16 vCPUs (AMD EPYC, Intel Xeon).", "levels of the glass in our DFT code, once with HSE06 and twice with dielectric-dependent PBE0, 6 runs (112 atoms): 279 to 484 s each on 16 vCPUs (AMD EPYC, Intel Xeon).", "melt and quench of the insulator on the channel with PET-MAD, 10 runs (216 atoms): 499 to 1,306 s each on 16 vCPUs (AMD EPYC, Intel Xeon).", "r²SCAN relaxation of the stack in our DFT code, 10 runs (216 atoms): 125 to 631 s each on 16 vCPUs (Intel Xeon)."]}